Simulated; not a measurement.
{"formula": "TiNi5Al4", "space_group": "P4/mmm", "property": "relaxed structure and formation energy", "method": {"name": "r²SCAN", "program": "dft", "known_error": "On magnetic metals in our tests, it missed measured formation enthalpies by 0.08 eV per atom and volumes by 2% on average. Its competing phases and elements may have used any of our builds. Put on one zero, their energies agreed within 0.13 meV per atom in nine of ten, but about one magnetic run in fifty ended in another state."}, "notes": ["A learned potential took the relaxation's first steps, and DFT finished it. No distortion of lower symmetry was looked for, except any that an order of spins or orbitals brings, so the crystal may be unstable against one.", "The hull is built from a list of measured and predicted phases of these elements, in the same method. Most of those were relaxed by a learned potential and then loosely by DFT, which in a few left the potential's cell as it was.", "In our tests the cohesive energies of 22 transition metals missed by 0.4 eV per atom on average, and a compound carries its elements' errors in proportion.", "The states at the Fermi level are averaged over about 0.1 eV.", "A label such as Ni1 counts that element's sites, in the structure's order.", "The formation energy is relative to ω-Ti (lower in r²SCAN than its usual form), ferromagnetic fcc Ni and fcc Al.", "Our list of phases has no other structure of this formula, so none was compared.", "r²SCAN can give a metal moments that are too large, or that the real one lacks, and can choose the wrong order."], "caution": "Some of these results are doubtful; see the notes after them.", "structure": {"cell": {"a": 2.843, "c": 14.919}, "sites": [["Ti", "1a", 0, 0, 0], ["Ni", "1d", 0.5, 0.5, 0.5], ["Ni", "2h", 0.5, 0.5, 0.1136], ["Ni", "2h", 0.5, 0.5, 0.3069], ["Al", "2g", 0, 0, 0.2088], ["Al", "2g", 0, 0, 0.4034]], "relaxed_in": "r²SCAN", "before_relaxation": {"source": "a calculated one from the Alexandria database", "space_group": "P4/mmm", "cell": {"a": 2.902, "c": 14.726}, "sites": [["Ti", "1a", 0, 0, 0], ["Ni", "1d", 0.5, 0.5, 0.5], ["Ni", "2h", 0.5, 0.5, 0.1103], ["Ni", "2h", 0.5, 0.5, 0.3065], ["Al", "2g", 0, 0, 0.2077], ["Al", "2g", 0, 0, 0.403]]}}, "values": {"formation_energy_eV_per_atom": -0.615, "energy_above_hull_meV_per_atom": 45, "cohesive_energy_eV_per_atom": 4.85, "band_gap_eV": 0.0, "states_at_fermi_level_per_eV_per_atom": 0.6, "unenhanced_sommerfeld_coefficient_mJ_per_K2_per_mol_of_atoms": 1.42, "density_g_per_cm3": 6.19, "volume_Å3_per_atom": 12.06, "magnetic_order": "antiferromagnetic", "kind_of_order_is_decided_in_this_method": false, "net_moment_μB_per_formula_unit": 0.0, "dimensions_of_bonding": 3, "is_polar": false, "nearest_neighbours_Å": {"Ni–Al": 2.46, "Ti–Ni": 2.63}, "neighbours": {"Ti": "8 Ni at 2.63 Å and 4 Ti at 2.84 Å", "Ni1": "8 Al at 2.47 Å and 6 Ni (4 at 2.84 and 2 at 2.88 Å)", "Ni2": "4 Al at 2.46 Å, 4 Ti at 2.63 Å and 5 Ni (4 at 2.84 and 1 at 2.88 Å)", "Ni3": "8 Al (4 at 2.47 and 4 at 2.49 Å) and 6 Ni (4 at 2.84 and 2 at 2.88 Å)", "Al1": "8 Ni (4 at 2.46 and 4 at 2.49 Å) and 5 Al (4 at 2.84 and 1 at 2.90 Å)", "Al2": "8 Ni at 2.47 Å and 6 Al (4 at 2.84, 1 at 2.88 and 1 at 2.90 Å)"}, "shortest_distances_of_other_pairs_Å": {"Ti–Al": 3.12}, "lowest_mixture_of_other_formulas": [{"formula": "NiAl", "space_group": "Pm-3m", "share_of_atoms": 0.6, "formation_energy_eV_per_atom": -0.676, "structure_is_from": "the Materials Project"}, {"formula": "Ni2TiAl", "space_group": "Fm-3m", "share_of_atoms": 0.4, "formation_energy_eV_per_atom": -0.636, "structure_is_from": "the Materials Project"}], "energy_above_that_mixture_meV_per_atom": 45}, "notes_on_the_results": {"notes": ["The relaxed crystal is itself among the listed phases, one from Alexandria.", "The magnetic order is undecided, since the lowest states are too close to rank with confidence."]}, "run_times": {"relaxation_and_ground_state": ["The learned potential PET-OMat, first guess at the structure, which DFT may not use (10 atoms): 8 s on 4 vCPUs (AMD EPYC).", "r²SCAN single point, 5 runs (10 atoms): from 11 s (72 k-points, spin-polarised) to 21 s (512 k-points, spin-polarised, light settings) on 4 vCPUs (AMD EPYC), summing to 80 s.", "r²SCAN single point, 11 runs (spin-polarised): from 8 s (10 atoms, 784 k-points, light settings) to 51 s (40 atoms, 128 k-points, light settings) on 16 vCPUs (AMD EPYC), summing to 4.8 min.", "r²SCAN relaxation, 4 runs (spin-polarised): from 13 s (10 atoms, 324 k-points, 6 steps) to 40 s (20 atoms, 392 k-points, 5 steps) on 16 vCPUs (AMD EPYC), summing to 87 s.", "r²SCAN single point, 2 runs (20 atoms, spin-polarised, light settings): 33 s (196 k-points) and 42 s (200 k-points) on 16 vCPUs (AMD EPYC).", "r²SCAN single point with band energies (20 atoms, 392 k-points, bands at 126 k-points, spin-polarised): 42 s on 16 vCPUs (AMD EPYC).", "Together these used 2.3 vCPU-hours."]}}